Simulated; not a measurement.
{"formula": "ZnGeF6", "space_group": "R-3", "property": "Bader charges", "method": {"name": "r²SCAN, with Bader's analysis of the density", "program": "our DFT code", "known_error": "In our tests on over 100 crystals, our DFT code's and VASP's mean charges of an element differed by 0.01 e in the median, and by about 0.3 e at most, in perchlorates, where our DFT code's match a calculation with all the electrons."}, "notes": ["A Bader charge is not an oxidation state: in a salt it's usually smaller, and in an alloy it also counts how the atoms share the space.", "Our own script averages the atoms' charges, and gives any maximum of the density on a bond between two like atoms of a non-metal or metalloid to those atoms.", "The remaining notes are on the crystal's structure and ground state.", "The gap of a halide in r²SCAN is typically 25 to 35% too narrow, by our tests."], "structure": {"cell": {"a": 4.96, "c": 13.279}, "sites": [["Zn", "3a", 0, 0, 0], ["Ge", "3b", 0, 0, 0.5], ["F", "18f", 0.0226, 0.3869, 0.2451]], "relaxed_in": "r²SCAN", "starting_structure": "a calculated one, made by putting other elements into a structure from the Materials Project or the Crystallography Open Database and relaxing it with the learned potential PET-OMat"}, "values": {"mean_charges_e": {"Zn": 1.58, "Ge": 2.83, "F": -0.74}, "mean_basin_volumes_Å3": {"Zn": 8.4, "Ge": 5.4, "F": 13.4}}, "ground_state": {"method": "r²SCAN", "program": "our DFT code", "energy_above_hull_meV_per_atom": 0, "magnetic_order": "none"}, "run_times": {"this_property": ["Our DFT code, r²SCAN single point with Bader charges (8 atoms, 432 k-points): 9 s on 4 vCPUs (AMD EPYC)."]}}